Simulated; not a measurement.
{"material": "P-62m TaN(11-20) on Fm-3m LaSe(100)", "family": "joints between two conductors", "design": {"substrate": "LaSe", "film": "TaN", "fit": 1}, "method": "One abrupt interface between two stoichiometric slabs in vacuum, at 0 K, with the film strained to the substrate. Indices are on the axes of each space group's standard setting. Each crystal was relaxed beforehand in r²SCAN+rVV10 in VASP. The learned potential PET-MAD ranked its faces and endings, and with D3 chose the arrangement, and but for magnetic metals and some other magnets set the film's thinning and inner displacements and each slab's far face, which DFT holds as they are. r²SCAN+rVV10 in our DFT code (PAW, 480 eV, dipole correction) relaxed up to 6 Å on each side of the interface, and the same atoms of each slab alone, for up to three pairs of endings. The values are those of the pair with the highest work of separation less the cost of its two cuts, which is the potential's less what the bare slabs gain in DFT. That pair's bare film is then compared, by its shape, with a table, made once beforehand, of the substrates that this library's calculations relaxed for the same cut of its face. Here the most like of them lies clearly above the lowest in a cell that tiles this one, of those with no more paired anions. So the film is also started from that lowest slab, strained to fit, and relaxed and run in the same way as the search's. It ends 0.07 J/m² lower, so the work of separation, the film's bare levels and the contact potential are that film's.", "check_against_measurements": {"summary": "The works were compared with published values for 30 pairs. The 6 pairs of solid elements, whose values rest on estimated surface energies, were 0.27 J/m² off (root mean square), but the 24 of a metal on a carbide, nitride or boride, mostly measured as liquid drops and then raised by 28% (the median by which the solid metals' calculated surface energies exceed their liquids' measured surface tensions), were 1.3 J/m² too high on average, and their differences hardly beat predicting none (1.15 against 1.26 J/m²). The work functions of 41 faces, nearly all of elements, were 0.31 eV off, and 0.11 eV too low on average. Works between other compounds, and the distance, are unchecked. About a fifth of the library was added after this comparison: most of its magnets, ordered alloys and semimetals, every crystal of over 24 atoms, and those with Pr, Nd or a noble gas.", "properties": {"work of separation": {"bar": "missed, with an error in a change of 1.18 J/m², against a bar of 0.45 and 1.44 for predicting no change", "least_change_taken_as_resolved": "1.45 J/m²"}, "contact potential": {"bar": "missed, with an error in a change of 0.41 eV, against a bar of 0.30 and 0.82 for predicting no change", "least_change_taken_as_resolved": "0.45 eV"}}}, "warnings": ["Nothing tests how far the two crystals would react in time, or whether this interface could be grown. Other faces, endings or oxygen contents can give very different values."], "caution": "Some of these results are doubtful; see the notes after them.", "substrate": {"formula": "LaSe", "space_group": "Fm-3m", "lattice_lengths_A": [6.083, 6.083, 6.083], "face": "(100)", "cells_in_the_ending": 1, "outer_planes_before_relaxing": "LaSe, LaSe at 3.0 Å", "on_the_relaxed_bare_face": "each element's outermost atom lies at a depth of 0.0 Å for Se and 0.3 Å for La", "bare_work_function_eV": 2.27}, "film": {"formula": "TaN", "space_group": "P-62m", "lattice_lengths_A": [5.193, 5.193, 2.905], "face": "(11-20)", "cells_in_the_ending": 1, "outer_planes_before_relaxing": "N₂, N at 0.5 Å, Ta₃ at 1.0 Å, N₂ at 2.6 Å", "on_the_relaxed_bare_face": "each element's outermost atom lies at a depth of 0.0 Å for N and 0.6 Å for Ta", "note": "The lattice lengths are the unstrained crystal's, and the bare levels the strained film's.", "bare_work_function_eV": 5.19}, "fit": "2 cells of TaN(11-20) on 3 of LaSe(100), with [0001] along [001], in 55.5 Å² and 84 atoms; the film is strained by +4.7% and +1.5% in the plane and −1.9% along its normal", "values": {"work_of_separation_J_per_m2": null, "shortest_distance_across_A": 2.52, "contact_potential_eV": 2.91}, "standard_errors": {}, "definitions": {"work_of_separation_J_per_m2": "The energy to part the interface into two relaxed slabs, with the film still strained.", "shortest_distance_across_A": "The shortest distance between an atom of the substrate and one of the film.", "contact_potential_eV": "The film's work function less the substrate's, on the bare faces that join."}, "search": ["LaSe ends, before relaxing and in one cell of its face, in LaSe, LaSe at 3.0 Å", "TaN ends, before relaxing and in one cell of its face, in N₂, N at 0.5 Å, Ta₃ at 1.0 Å, N₂ at 2.6 Å"], "other_endings": [], "bonding": "shortest distance across 2.52 Å (N–La, the film's atom first); contacts within 1.17 times their covalent radii and 0.7 Å of both atoms' shortest: N–La 10.8 per nm² at 2.52–2.72 Å, Ta–La 1.8 per nm² at 3.12 Å", "structure": {"cell_A": [[4.302, 4.302, 0.0], [-8.603, 4.302, 0.0], [0.0, 0.0, 38.4]], "symbols": "La Se La Se La Se La Se La Se La Se La Se La Se La Se La Se La Se La Se Ta Ta Ta N N N Ta Ta Ta N N N Ta Ta Ta N N N Ta Ta Ta N N N Ta Ta Ta N N N Ta Ta Ta N N N Ta Ta Ta N N N Ta Ta Ta N N N Ta Ta Ta N N N Ta Ta Ta N N N", "substrate_atoms": 24, "positions_from_the_learned_potential_A": [[-2.15, 6.46, 7.9], [-4.3, 4.31, 7.61], [-4.3, 4.3, 10.76], [-2.15, 6.46, 10.8], [-2.15, 6.46, 13.82], [-4.3, 4.3, 13.89], [-4.21, 4.21, 17.5], [-2.19, 6.49, 16.72], [2.15, 2.16, 7.9], [-0.0, 0.01, 7.61], [-0.0, 0.0, 10.76], [2.15, 2.15, 10.8], [-6.44, 6.45, 13.82], [-0.0, 0.01, 13.89], [-0.04, 0.03, 17.69], [-6.41, 6.41, 16.77], [-2.15, 2.16, 7.9], [-0.0, 4.31, 7.61], [-0.0, 4.3, 10.76], [-2.15, 2.15, 10.8], [-2.14, 2.15, 13.78], [0.01, 4.3, 13.91], [0.14, 4.17, 17.52], [-2.15, 2.15, 16.69], [-1.71, 3.86, 30.79], [-2.85, 7.16, 30.35], [-0.58, 0.59, 30.36], [-7.09, 4.95, 30.61], [-5.02, 2.88, 29.7], [-0.56, 2.71, 29.69], [-7.09, 4.94, 28.21], [-1.72, 1.73, 28.08], [-1.7, 6.01, 28.09], [-1.71, 3.87, 27.54], [0.26, 1.89, 27.14], [-5.84, 3.69, 27.14], [-1.71, 3.87, 25.55], [-2.78, 7.09, 25.56], [-0.64, 0.64, 25.56], [-7.09, 4.94, 25.02], [-5.12, 2.96, 24.57], [-0.45, 2.62, 24.57], [-7.09, 4.94, 22.98], [-1.7, 1.72, 23.0], [-1.7, 6.01, 23.01], [-1.71, 3.86, 22.42], [0.29, 1.95, 22.03], [-5.84, 3.65, 22.04], [-1.67, 3.83, 20.4], [-2.73, 7.04, 20.43], [-0.67, 0.68, 20.56], [-7.14, 4.85, 19.86], [-5.04, 3.0, 19.53], [-0.37, 2.58, 19.43], [0.44, 6.01, 30.79], [-5.0, 5.01, 30.35], [1.57, 2.74, 30.36], [-4.94, 7.1, 30.61], [-2.87, 5.03, 29.7], [1.6, 4.86, 29.69], [-4.94, 7.09, 28.21], [0.43, 3.88, 28.08], [-3.85, 3.86, 28.09], [0.44, 6.02, 27.54], [2.41, 4.04, 27.14], [-3.69, 5.84, 27.14], [0.44, 6.02, 25.55], [-4.93, 4.94, 25.56], [1.51, 2.79, 25.56], [-4.94, 7.09, 25.02], [-2.97, 5.11, 24.57], [1.7, 4.77, 24.57], [-4.93, 7.09, 22.98], [0.44, 3.87, 23.0], [-3.87, 3.87, 23.02], [0.45, 6.02, 22.42], [2.36, 4.02, 22.03], [-3.64, 5.84, 22.04], [0.48, 5.98, 20.4], [-4.9, 4.91, 20.55], [1.54, 2.78, 20.41], [-4.85, 7.14, 19.86], [-2.99, 5.05, 19.54], [1.73, 4.68, 19.43]], "relaxed_positions_A": [[-2.15, 6.46, 7.9], [-4.3, 4.31, 7.61], [-4.3, 4.3, 10.76], [-2.15, 6.46, 10.8], [-2.13, 6.44, 13.8], [-4.28, 4.28, 13.92], [-4.14, 4.15, 17.47], [-2.12, 6.43, 16.72], [2.15, 2.16, 7.9], [-0.0, 0.01, 7.61], [-0.0, 0.0, 10.76], [2.15, 2.15, 10.8], [-6.43, 6.44, 13.81], [0.02, -0.02, 13.93], [0.04, -0.04, 17.6], [-6.35, 6.35, 16.79], [-2.15, 2.16, 7.9], [-0.0, 4.31, 7.61], [-0.0, 4.3, 10.76], [-2.15, 2.15, 10.8], [-2.13, 2.13, 13.78], [0.02, 4.28, 13.93], [0.15, 4.15, 17.56], [-2.07, 2.08, 16.68], [-1.73, 3.88, 30.81], [-2.87, 7.19, 30.37], [-0.6, 0.61, 30.38], [-7.11, 4.97, 30.63], [-5.04, 2.9, 29.73], [-0.58, 2.73, 29.71], [-7.11, 4.96, 28.23], [-1.74, 1.75, 28.11], [-1.72, 6.03, 28.11], [-1.73, 3.89, 27.56], [0.24, 1.91, 27.16], [-5.86, 3.71, 27.16], [-1.73, 3.89, 25.57], [-2.8, 7.11, 25.58], [-0.66, 0.66, 25.58], [-7.11, 4.96, 25.04], [-5.15, 2.98, 24.59], [-0.47, 2.64, 24.59], [-7.11, 4.96, 23.02], [-1.73, 1.75, 23.04], [-1.73, 6.03, 23.03], [-1.73, 3.89, 22.48], [0.25, 1.95, 22.05], [-5.86, 3.68, 22.06], [-1.71, 3.89, 20.45], [-2.78, 7.08, 20.46], [-0.7, 0.7, 20.54], [-7.18, 4.88, 19.87], [-5.09, 3.06, 19.55], [-0.39, 2.62, 19.48], [0.42, 6.03, 30.81], [-5.02, 5.03, 30.37], [1.55, 2.76, 30.38], [-4.96, 7.12, 30.63], [-2.89, 5.05, 29.73], [1.58, 4.88, 29.71], [-4.96, 7.12, 28.23], [0.41, 3.9, 28.11], [-3.87, 3.88, 28.11], [0.42, 6.04, 27.56], [2.39, 4.06, 27.16], [-3.71, 5.86, 27.16], [0.42, 6.04, 25.57], [-4.95, 4.96, 25.58], [1.49, 2.81, 25.58], [-4.96, 7.11, 25.04], [-2.99, 5.13, 24.59], [1.68, 4.79, 24.59], [-4.95, 7.12, 23.02], [0.43, 3.89, 23.03], [-3.89, 3.89, 23.04], [0.42, 6.04, 22.48], [2.37, 4.07, 22.05], [-3.68, 5.86, 22.06], [0.42, 6.02, 20.45], [-4.93, 4.93, 20.54], [1.5, 2.81, 20.45], [-4.88, 7.19, 19.87], [-3.06, 5.1, 19.55], [1.69, 4.7, 19.48]], "largest_force_eV_per_A": 0.065}, "notes_on_the_results": {"warnings": ["Alone, the slab of TaN has rearranged, moving an atom of Ta by 1.5 Å. Its bare levels are that slab's, and the work is measured against it.", "The joined cell is the search's own, and wasn't started again from the lower bare film, so it may not be the lowest. A lower one would have a higher work, and could have another line-up and dipole.", "The comparison with measurements had each search's own bare slabs and joined cell, so it doesn't test a work that is found this way."], "why_null": "Values of work_of_separation_J_per_m2 that aren't known to be sound are left out."}, "run_times": ["structure search with the learned potential PET-MAD and D3 (84 atoms): 125 s on 16 vCPUs (AMD EPYC).", "r²SCAN+rVV10 relaxation of a slab in our DFT code, 3 runs (24 to 84 atoms): 29 to 193 s each on 16 vCPUs (AMD EPYC).", "r²SCAN+rVV10 single point of a slab in our DFT code, 3 runs (24 to 84 atoms): 25 to 174 s each on 16 vCPUs (AMD EPYC).", "r²SCAN+rVV10 relaxation of the film that starts from the table's slab in our DFT code (60 atoms): 296 s on 16 vCPUs (Intel Xeon).", "r²SCAN+rVV10 single point of the film that starts from the table's slab in our DFT code (60 atoms): 64 s on 16 vCPUs (Intel Xeon)."]}